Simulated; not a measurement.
{"formula": "ZrSiS", "space_group": "P4/nmm", "property": "phonon spectrum", "method": {"name": "harmonic phonons by finite displacements in r²SCAN", "program": "The DFT code for the forces and phonopy 4.13 for the interpolation, with our own scripts for the force constants and sums", "known_error": "In our tests on crystals that r²SCAN makes metals without moments, the entropy at 298 K was typically 2% from the measured one and at worst 13% too low (13 crystals), the highest optical frequency at Γ, without any longitudinal shift, typically 4% and at worst 14% (14), and the zone's boundary wasn't tested."}, "notes": ["The force constants are from frozen waves at 12 distinct wavevectors, on a superlattice that is at least 14 Å across.", "The electrons are smeared by 0.15 eV, which weakens any anomaly that comes from the Fermi surface.", "The sums over the modes are given whether or not the crystal survives to each temperature, and leave out anharmonicity, thermal expansion and the electrons' part.", "The k-points can move a metal's low modes far: in our tests a denser mesh raised one by half in one metal, and made a large imaginary one real in another.", "An instability that the Fermi surface causes between the calculated wavevectors could be missed, as could a weak one to a uniform strain.", "The Debye temperature is that of a Debye spectrum with the same mean frequency, and can lie far from the usual one, which rests on the sound waves.", "The dispersion's lines are in the reciprocal axes of the conventional cell, and run from Γ up to the wave that doubles the primitive cell. A point with * is interpolated, which is least sure for the lowest branches, and can make a real mode imaginary."], "caution": "Some of these results are doubtful; see the notes after them.", "values": {"has_imaginary_modes": false, "highest_frequency_cm-1": 397, "optical_frequencies_at_gamma_cm-1": [133, 133, 196, 196, 196, 268, 280, 280, 301, 314, 314, 314, 344, 344, 345], "frequencies_at_zone_boundary_cm-1": {"Z": [75, 75, 98, 98, 99, 156, 208, 208, 270, 270, 280, 290, 313, 321, 321, 343, 343, 352], "R": [159, 159, 174, 174, 215, 215, 238, 238, 274, 274, 311, 311, 322, 322, 331, 331, 357, 357], "X": [170, 170, 173, 173, 208, 208, 238, 238, 274, 274, 311, 311, 311, 311, 340, 340, 358, 358], "M": [170, 170, 191, 191, 192, 192, 213, 213, 261, 261, 285, 285, 313, 313, 344, 344, 395, 395], "A": [179, 179, 181, 181, 190, 190, 213, 213, 260, 260, 297, 297, 305, 305, 343, 343, 397, 397]}, "dispersion_cm-1": {"(ζ, 0, 0)": {"ζ = 0": [0, 0, 0, 133, 133, 196, 196, 196, 268, 280, 280, 301, 314, 314, 314, 344, 344, 345], "ζ = 1/8*": [50, 59, 85, 142, 148, 185, 209, 225, 264, 280, 281, 302, 312, 314, 320, 338, 349, 354], "ζ = 1/4": [99, 110, 153, 158, 174, 181, 237, 256, 269, 271, 279, 303, 304, 322, 326, 338, 355, 371], "ζ = 3/8*": [142, 150, 173, 175, 195, 200, 245, 250, 270, 277, 287, 304, 317, 318, 339, 342, 342, 375], "ζ = 1/2": [170, 170, 173, 173, 208, 208, 238, 238, 274, 274, 311, 311, 311, 311, 340, 340, 358, 358]}, "(ζ, ζ, 0)": {"ζ = 0": [0, 0, 0, 133, 133, 196, 196, 196, 268, 280, 280, 301, 314, 314, 314, 344, 344, 345], "ζ = 1/8*": [70, 71, 122, 152, 155, 185, 205, 252, 261, 278, 281, 307, 312, 314, 320, 337, 351, 357], "ζ = 1/4": [124, 134, 170, 186, 189, 194, 214, 244, 261, 282, 305, 313, 314, 320, 332, 336, 336, 367], "ζ = 3/8*": [157, 174, 182, 185, 191, 197, 217, 249, 251, 257, 283, 292, 313, 326, 332, 339, 382, 383], "ζ = 1/2": [170, 170, 191, 191, 192, 192, 213, 213, 261, 261, 285, 285, 313, 313, 344, 344, 395, 395]}, "(0, 0, ζ)": {"ζ = 0": [0, 0, 0, 133, 133, 196, 196, 196, 268, 280, 280, 301, 314, 314, 314, 344, 344, 345], "ζ = 1/8*": [22, 22, 32, 130, 130, 192, 198, 198, 269, 278, 278, 300, 314, 315, 315, 344, 344, 346], "ζ = 1/4*": [44, 44, 62, 120, 120, 180, 202, 202, 273, 275, 275, 296, 314, 318, 318, 343, 343, 349], "ζ = 3/8*": [63, 63, 87, 107, 107, 165, 206, 206, 271, 271, 277, 292, 313, 320, 320, 343, 343, 351], "ζ = 1/2": [75, 75, 98, 98, 99, 156, 208, 208, 270, 270, 280, 290, 313, 321, 321, 343, 343, 352]}}, "density_of_states": {"bin_width_cm-1": 20, "percent_of_modes": [0, 0, 0, 1, 1, 2, 3, 5, 11, 7, 6, 4, 9, 7, 7, 13, 13, 5, 5, 1]}, "mean_frequency_cm-1": 256, "mean_frequency_by_element_cm-1": {"Zr": 189, "Si": 304, "S": 275}, "debye_temperature_of_the_mean_frequency_K": 491, "widest_gap_cm-1": 0, "zero_point_energy_meV_per_atom": 47.6, "vibrational_free_energy_meV_per_atom": {"50 K": 48, "100 K": 46, "200 K": 36, "298 K": 17, "600 K": -82, "1000 K": -271}, "vibrational_entropy_J_per_K_mol_atoms": {"50 K": 0.7, "100 K": 4.5, "200 K": 14.5, "298 K": 22.7, "600 K": 38.9, "1000 K": 51.4}, "isochoric_heat_capacity_J_per_K_mol_atoms": {"50 K": 2.2, "100 K": 9.7, "200 K": 18.8, "298 K": 21.8, "600 K": 24.1, "1000 K": 24.6}, "isochoric_specific_heat_at_298_K_J_per_g_K": 0.432, "mean_on_site_force_constant_N_per_m": {"Zr": 210, "Si": 160, "S": 149}, "rms_displacement_along_one_axis_at_298_K_Å": {"Zr": 0.058, "Si": 0.066, "S": 0.067}, "rms_displacement_along_one_axis_at_0_K_Å": {"Zr": 0.033, "Si": 0.046, "S": 0.045}, "rms_displacement_by_axis_at_298_K_Å": {"Zr": {"c": 0.059, "perpendicular to c": 0.057}, "Si": {"c": 0.067, "perpendicular to c": 0.065}, "S": {"c": 0.071, "perpendicular to c": 0.064}}}, "measured": ["Measured: highest zone-centre phonon 347 cm⁻¹ (tetragonal PbFCl-type, single crystal, 300 K, Raman spectroscopy)."], "structure": {"origin_choice": 2, "cell": {"a": 3.549, "c": 8.146}, "sites": [["Zr", "2c", 0.25, 0.25, 0.2684], ["Si", "2a", 0.75, 0.25, 0], ["S", "2c", 0.25, 0.25, 0.6228]], "relaxed_in": "r²SCAN", "starting_structure": "a measured one from the Crystallography Open Database"}, "ground_state": {"method": "r²SCAN", "program": "dft", "energy_above_hull_meV_per_atom": 0, "magnetic_order": "none"}, "notes_on_the_results": {"notes": ["The zone's boundary is listed only where a wave doubles the cell. The softest mode there has 63% of its kinetic energy on Zr and 28% on Si, and moves the atoms mostly perpendicular to c. Si moves furthest.", "The spectrum has no gap wider than 6 cm⁻¹.", "It's calculated as a metal, without LO–TO splitting, so if the real crystal has a gap, the top of each band of modes may be too low."]}, "run_times": {"this_property": ["r²SCAN single point (6 atoms, 1,024 k-points): 10 s on 4 vCPUs (AMD EPYC).", "r²SCAN single point, 37 runs: from 12 s (6 atoms, 1,024 k-points) to 2.0 min (24 atoms, 256 k-points) on 16 vCPUs (AMD EPYC), summing to 26 min.", "phonopy, phonon spectrum and thermal properties from given force constants (6 atoms): 1 s on 4 vCPUs (AMD EPYC).", "phonopy, phonon density of states from given force constants (6 atoms): 1 s on 4 vCPUs (AMD EPYC).", "phonopy, phonon dispersion from given force constants (6 atoms): 1 s on 4 vCPUs (AMD EPYC).", "Together these used 6.9 vCPU-hours."]}}